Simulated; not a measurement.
{"formula": "CaCO3", "space_group": "Pnma", "property": "the electronic and static permittivities, Born charges and optical vibrations at Γ", "method": {"name": "the dielectric response, starting from the crystal as relaxed in r²SCAN+D4", "program": "our DFT code", "run_in": "r²SCAN+D4", "as_run": ["Our DFT code calculated the response to a field by perturbation theory in r²SCAN, and the vibrations at Γ from displacements in r²SCAN+D4, for the relaxed crystal."], "by_quantity": ["birefringence: r²SCAN, of the electrons alone, at long wavelengths; in size", "electronic permittivity: r²SCAN", "refractive index: r²SCAN, of the electrons alone, at long wavelengths"], "in_general": "Perturbation theory gives the electronic permittivity and, except in most magnets, the Born charges. Where it can't take the ground state's functional, another stands in. Harmonic vibrations give the ions' part. Against measurements, r²SCAN's electronic permittivity was typically 5% off (HSE06's 2%), at worst 31% high or 66% low, and the top frequency 3%. Across 120 crystals, r²SCAN's static permittivity was typically 4% off below 20, and 21% above. Our DFT code gives the electrons' response and force constants. A repeat uses VASP. Our own scripts take slopes where runs give only forces or Berry phases, impose symmetry and sum rules, find the modes, and apply Gonze and Lee's formulas."}, "notes": ["Our DFT code calculated the response to a field by perturbation theory in r²SCAN, and the vibrations at Γ from displacements in r²SCAN+D4, for the relaxed crystal."], "values": {"electronic_permittivity": "2.77 (in r²SCAN)", "static_permittivity": 8.9, "refractive_index": "1.665 (in r²SCAN)", "birefringence": "0.159 (in r²SCAN)", "lowest_optical_vibration_at_Γ_in_cm⁻¹": 101, "highest_vibration_at_Γ_without_the_longitudinal_shift_in_cm⁻¹": 1594, "highest_vibration_at_Γ_with_the_longitudinal_shift_in_cm⁻¹": 1605}, "structure": {"cell": {"a": 5.668, "b": 4.945, "c": 7.915}, "sites": [["Ca", "4c", 0.2401, 0.25, 0.0848], ["C", "4c", 0.0873, 0.25, 0.7373], ["O", "4c", 0.0984, 0.25, 0.576], ["O", "8d", 0.089, 0.0254, 0.8195]], "relaxed_in": "r²SCAN+D4", "starting_structure": "a measured one from the Crystallography Open Database"}, "notes_on_the_results": {"notes": ["Electronic permittivity ε∞, with the ions held: 2.43 along a, 2.94 along b and 2.95 along c, with a mean of 2.77. Well below the gap and above the vibrations, the mean gives a refractive index of 1.665, and the birefringence is 0.159.", "Born charges in e, as means over directions: Ca +2.48, C +2.04 (principal values +0.45, +2.79 and +2.87), O1 −1.48 (principal values −2.29, −1.24 and −0.92), O2 −1.52 (principal values −2.33, −1.31 and −0.92).", "Static permittivity, with the ions free and the cell held: 6.74 along a, 11.8 along b and 8.11 along c, with a mean of 8.87. Of the 6.09 that the ions add to the mean, 1.72 comes from the vibration at 221 cm⁻¹ (kinetic energy 51% Ca and 44% O), 1.31 from that at 215 cm⁻¹ (60% Ca and 32% O) and 1.04 from that at 101 cm⁻¹ (90% O). The polar vibrations' mean frequency, weighted by what each adds and taken over inverse squares, is 176 cm⁻¹.", "Optical vibrations at Γ, without the longitudinal shift, run from 101 to 1594 cm⁻¹, and number 57. The lowest one's kinetic energy is 90% O, and the highest one's 71% C and 29% O. With the field that a long polar wave brings, the highest frequency in any direction is 1605 cm⁻¹."]}, "run_times": {"this_calculation": ["Our DFT code, r²SCAN+D4 finite-difference Γ-point phonons with their ground state (20 atoms, 54 k-points): 1.7 min on 16 vCPUs (AMD EPYC).", "Our DFT code, r²SCAN DFPT permittivity and Born charges with their ground state (20 atoms, 54 k-points): 59 s on 16 vCPUs (AMD EPYC).", "Together these used 42 vCPU-minutes."]}}